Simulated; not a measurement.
{"formula": "TlCuThSe3", "space_group": "Cmcm", "property": "point defect", "of": {"defect": "Cu on Th's site"}, "method": {"name": "HSE06 supercell at one k-point, with the atoms held where r²SCAN+rVV10 left them after a search in PBEsol, and corrected for its size", "program": "VASP 6.6.1, with our DFT code for the band gap and the permittivities, and pydefect 0.10.1 for the correction"}, "notes": ["Charges from +3 to −3 were calculated, in a supercell of 48 atoms whose images lie 9.5 Å apart. There, at one mean-value k-point, away from Γ, VASP relaxed 26 defect structures with PBEsol, and then, with r²SCAN+rVV10, the best at each charge that the defect held. A relaxation stops, often at its first step in the second functional, once it is predicted to gain under 4 meV more in the first or 8 meV in the second, and that gain is counted. One that runs out of steps may have up to 50 meV left. The size correction (after Kumagai and Oba) uses a static permittivity of 15 to 21 by axis.", "Each charge's spin was chosen at a k-point that splits degenerate levels, and in PBEsol unless another came close there, so a higher one may be the true one. Only the nearest neighbours are listed, so longer bonds may be left out.", "The remaining notes are on the crystal's structure and ground state.", "r²SCAN+rVV10 puts Cu's and Ag's filled d levels too high, so such a compound's gap is typically 0.6 to 1.1 eV too narrow, and can close."], "caution": "Some of these results are doubtful; see the notes after them.", "structure": {"cell": {"a": 4.173, "b": 14.232, "c": 10.887}, "sites": [["Tl", "4c", 0, 0.2518, 0.25], ["Cu", "4c", 0, 0.5343, 0.25], ["Th", "4a", 0, 0, 0], ["Se", "4c", 0, 0.9328, 0.25], ["Se", "8f", 0, 0.367, 0.5664]], "relaxed_in": "r²SCAN+rVV10", "starting_structure": "a measured one from the Crystallography Open Database"}, "values": {"host_band_gap_eV": 2.26, "stable_charges": null, "transition_levels": [{"charges": "+1/0", "above_valence_band_eV": null, "below_conduction_band_eV": null}, {"charges": "0/-1", "above_valence_band_eV": null, "below_conduction_band_eV": null}, {"charges": "-1/-2", "above_valence_band_eV": 0.64, "below_conduction_band_eV": 1.62}, {"charges": "-2/-3", "above_valence_band_eV": 0.83, "below_conduction_band_eV": 1.43}]}, "ground_state": {"method": "r²SCAN+rVV10", "program": "our DFT code", "energy_above_hull_meV_per_atom": 0, "magnetic_order": "none"}, "notes_on_the_results": {"notes": ["VASP then ran HSE06 on six of the defect's structures and on the perfect cell, with the atoms held. Those are the states that were stable in r²SCAN or might become so, with any other spin that lay lowest in PBEsol but that neither of the two could hold, and the hybrid hasn't tested any other charge. The valence-band top is the perfect cell's highest level, moved by r²SCAN's step from its k-point to the true top, and the gap of 2.3 eV is HSE06's by our DFT code. These values leave out spin–orbit coupling, which narrows the ground state's gap by 0.02 eV.", "A carrier is widely spread in the hybrid. In so small a cell its exchange with itself and the size correction then make its level too deep, so that isn't settled. In our tests such acceptors came out 0.15 to 0.35 eV deeper than measured.", "As the Fermi level rises through the gap, the defect's charge seems to go from +1 to 0, then −1, then −2, then −3. (+1/0) isn't settled, and came out 0.15 eV above the valence-band top and 2.11 eV below the conduction-band bottom. (0/−1) isn't settled, and came out 0.32 eV above the valence-band top and 1.94 eV below the conduction-band bottom. (−1/−2) lies 0.64 eV above the valence-band top and 1.62 eV below the conduction-band bottom. (−2/−3) lies 0.83 eV above the valence-band top and 1.43 eV below the conduction-band bottom.", "Counting from the valence-band top, the study from r²SCAN+rVV10's energies, in the same gap, has (+1/−1) at 0.23 eV; (−1/−2) at 0.80 eV; (−2/−3) at 0.85 eV.", "At a charge of −3, it has 3 Se at 2.37 to 2.43 Å and 2 Cu at 2.54 to 3.54 Å, where Th had 6 Se at 2.90 Å and 4 Cu at 3.46 Å (of which 2 Cu are now 3.99 to 4.67 Å away and 3 Se are now 3.57 to 3.95 Å away), and lies 1.3 Å off the site. At a charge of −2, with one unpaired electron and 48% of the atoms' spin on one Cu, it has 6 Se at 2.58 to 2.89 Å and 4 Cu at 3.48 to 3.54 Å, where Th had 6 Se at 2.90 Å and 4 Cu at 3.46 Å. At a charge of −1, it has 6 Se at 2.47 to 2.98 Å and 4 Cu at 3.46 to 3.51 Å, where Th had 6 Se at 2.90 Å and 4 Cu at 3.46 Å. At a charge of 0, with one unpaired electron and 36% of the atoms' spin on two Se and four Cu, it has 6 Se at 2.47 to 2.93 Å and 4 Cu at 3.46 to 3.50 Å, where Th had 6 Se at 2.90 Å and 4 Cu at 3.46 Å. At a charge of +1, with two unpaired electrons and 50% of the atoms' spin on two Se and four Cu, it has 6 Se at 2.46 to 2.88 Å and 4 Cu at 3.46 to 3.49 Å, where Th had 6 Se at 2.90 Å and 4 Cu at 3.46 Å.", "At a charge of +1 and 0 a carrier has a wide orbital, which in so small a cell gains up to 0.10 eV too much by exchange with itself, so it may be bound that much less.", "Where Cu has a partly filled d or f shell, its levels are less sure, since its structures and spins come from semilocal functionals, and a hybrid too can misplace such a shell. Much of the conduction-band bottom lies on Th, whose 5f levels r²SCAN+rVV10 misplaces, so the defect's levels are less sure than usual.", "The charge −2 is stable by only 0.09 eV, which is within this method's error, so it may not be stable at all."], "on_the_method": {"known_error": "This sort of defect wasn't checked systematically, but donors' levels deeper than 0.1 eV were 0.3 eV from measured ones on average, and anion vacancies' 0.5 eV."}}, "run_times": {"this_property": ["Our DFT code, r²SCAN single point, 2 runs (12 atoms): 15 s (48 k-points) and 26 s (144 k-points) on 4 vCPUs (AMD EPYC).", "Our DFT code, r²SCAN single point with band energies (12 atoms, 48 k-points, bands at 52 k-points): 11 s on 16 vCPUs (AMD EPYC).", "Our DFT code, r²SCAN single point with band energies (12 atoms, 48 k-points, bands at 16 k-points): 23 s on 4 vCPUs (AMD EPYC).", "Our DFT code, HSE06 single point with band energies (12 atoms, 48 k-points, bands at 2 k-points): 3.6 min on 16 vCPUs (Intel Xeon).", "Our DFT code, r²SCAN single point with band energies (12 atoms, 81 k-points, bands at 4 k-points): 17 s on 4 vCPUs (Intel Xeon).", "Our DFT code, r²SCAN DFPT Γ-point phonons, permittivity and Born charges with their ground state (12 atoms, 81 k-points, further k-points of its own for the field's response): 50 s on 16 vCPUs (AMD EPYC).", "pydefect, finite-size charge corrections, 37 runs: 1 to 4 s each on 4 vCPUs, summing to 76 s.", "Its runs, timed or not, include those on the perfect crystal, and the semilocal search for the defect's structures."]}}